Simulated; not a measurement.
{"formula": "LaNi3Pd2", "space_group": "P6/mmm", "property": "plasma frequency and Fermi velocity", "method": {"name": "r²SCAN", "program": "The DFT code and BoltzTraP2 26.3.1", "known_error": "In our tests on 28 metals, its plasma frequencies missed the measured ones by 13% in the median and were mostly too high, most of all in the magnets Fe and FeSn, at 1.7 and 2.6 times the measured."}, "notes": ["BoltzTraP2 interpolated the bands from 189 irreducible k-points. The sums over the Fermi surface are at 300 K, without spin–orbit coupling. The plasma frequency is Drude's, unscreened. All electrons are taken to have one mean free path λ, which isn't calculated. Correlations that make electrons heavier are left out.", "These are the figures of the magnetic order that is given, and can change much with that order.", "The remaining notes are on the crystal's structure and ground state.", "r²SCAN can give a metal moments that are too large, or that the real one lacks, and can choose the wrong order."], "structure": {"cell": {"a": 5.121, "c": 4.218}, "sites": [["La", "1a", 0, 0, 0], ["Ni", "3g", 0.5, 0, 0.5], ["Pd", "2c", "1/3", "2/3", 0]], "relaxed_in": "r²SCAN", "starting_structure": "a calculated one from the Open Quantum Materials Database"}, "values": {"plasma_frequency_eV": 4.05, "rms_fermi_velocity_1e5_m_per_s": 3.64, "resistivity_times_mean_free_path_1e-16_ohm_m2": 13.3, "lowest_plasma_frequency_eV": 3.86, "highest_plasma_frequency_eV": 4.41, "resistivity_times_mean_free_path_along_best_axis_1e-16_ohm_m2": 11.2, "resistivity_times_mean_free_path_along_worst_axis_1e-16_ohm_m2": 14.7, "spin_polarisation_of_current_percent": 24}, "ground_state": {"method": "r²SCAN", "program": "dft", "energy_above_hull_meV_per_atom": 87, "magnetic_order": "ferromagnetic"}, "notes_on_the_results": {"notes": ["The plasma frequency is 3.86 eV in the ab plane and 4.41 along c, with a root mean square of 4.05.", "The resistivity times λ is 14.7 × 10⁻¹⁶ Ω m² in the ab plane and 11.2 along c, with a harmonic mean of 13.3.", "The mean plasma frequency is 3.19 eV for the majority spin and 2.50 eV for the minority spin, which add in squares. In these sums the two spins have 0.14 and 0.61 states per eV and atom, with root-mean-square velocities of 6.57 and 2.49 × 10⁵ m/s. With one relaxation time, the current's spin polarisation is 24%, in favour of the majority spin."]}, "run_times": {"this_property": ["r²SCAN single point with band energies (6 atoms, 1,200 k-points, bands at 72 k-points, spin-polarised): 33 s on 4 vCPUs (AMD EPYC).", "r²SCAN single point with band energies, 2 runs (6 atoms, 1,200 k-points, spin-polarised): 11 s (bands at 189 k-points) and 22 s (bands at 320 k-points) on 16 vCPUs (AMD EPYC).", "BoltzTraP2, band interpolation and Boltzmann transport, 2 runs (6 atoms): 11 s (10 bands, 72 irreducible k-points) and 14 s (11 bands, 189 irreducible k-points) on 4 vCPUs (AMD EPYC).", "Together these used 13 vCPU-minutes."]}}